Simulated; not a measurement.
{"formula": "Ba4FePu3O12", "space_group": "P-1", "property": "band gap", "method": {"name": "HSE06, without phonons or spin–orbit coupling", "program": "dft", "known_error": "We have no test on such magnets, and in our tests on four magnetic dioxides of actinides HSE06 missed the measured gap by 0.3 eV on average."}, "notes": ["Whether the gap is direct is left open, since the calculated cell is nearly 2 copies of a smaller one, whose bands it folds together.", "Spin–orbit coupling, which is left out, splits a partly filled f shell, and may change this gap markedly.", "The remaining notes are on the crystal's structure and ground state.", "The crystal's structure is within 0.1 Å of space group C2/m.", "A partly filled 5f shell has several states in r²SCAN, and a calculation can end in one that is up to 0.1 eV per atom above the lowest, with another gap and another ranking of the magnetic orders. An order of the 5f electrons can distort a crystal far more here than it really does: in our tests it strained a cubic one by 3.5%.", "r²SCAN puts the filled 5f levels of plutonium too high and the empty ones too low, so the real gap may be much wider than r²SCAN's, as it was by 1.5 to 2 eV in our tests of three dioxides.", "r²SCAN+U can choose the wrong magnetic order, or give one to a crystal that really has none."], "caution": "The crystal's structure or ground state is in some doubt; see the notes after the results.", "values": {"band_gap_eV": 1.72, "gap_type": null, "least_direct_gap_eV": null, "band_gap_with_spin_orbit_eV": null, "sizes_of_the_largest_moments_within_atomic_spheres_μB": {"Pu": 3.6, "Fe": 3.39, "O": 0.13}}, "structure": {"cell": {"a": 7.447, "b": 7.448, "c": 7.457, "alpha": 109.48, "beta": 110.69, "gamma": 108.01}, "sites": [["Ba", "1a", 0, 0, 0], ["Ba", "1e", 0.5, 0.5, 0], ["Ba", "1f", 0.5, 0, 0.5], ["Ba", "1g", 0, 0.5, 0.5], ["Fe", "1b", 0, 0, 0.5], ["Pu", "1c", 0, 0.5, 0], ["Pu", "1d", 0.5, 0, 0], ["Pu", "1h", 0.5, 0.5, 0.5], ["O", "2i", 0.0355, 0.2631, 0.8014], ["O", "2i", 0.2419, 0.9702, 0.7104], ["O", "2i", 0.2476, 0.7449, 0.9966], ["O", "2i", 0.2518, 0.5508, 0.2987], ["O", "2i", 0.2627, 0.2659, 0.4998], ["O", "2i", 0.4562, 0.2527, 0.2103]], "relaxed_in": "r²SCAN+U (U = 2.5 eV on Fe)", "starting_structure": "a calculated one from the Alexandria database"}, "ground_state": {"method": "r²SCAN+U", "program": "dft", "energy_above_hull_meV_per_atom": 46, "band_gap_eV": 0.68, "band_gap_with_spin_orbit_eV": 0.57, "magnetic_order": "ferromagnetic"}, "notes_on_the_results": {"notes": ["HSE06 with spin–orbit coupling isn't set up here for magnets. The change that the coupling makes in r²SCAN+U would leave a gap of 1.61 eV, but what it does to this partly filled shell there needn't hold in HSE06.", "The remaining notes are on the crystal's structure and ground state.", "The crystal's relaxation began in space group Im-3m with 20 atoms in the primitive cell, and didn't keep that symmetry.", "The ground state's moments on plutonium are the spins alone, without the orbital moments that spin–orbit coupling brings. The real moments on plutonium, and their order, may be quite different, or they may vanish."]}, "run_times": {"this_property": ["HSE06 single point with band energies, 2 runs (20 atoms, 3×3×3 k-mesh, bands at 8 k-points, spin-polarised): 25 to 32 min each on 16 vCPUs (Intel Xeon).", "PBEsol+U single point, 2 runs (20 atoms, 8 k-points, spin-polarised): 41 to 57 s each on 4 vCPUs (Intel Xeon).", "PBEsol+U search for the lowest filling of the orbitals (20 atoms, 8 k-points, spin-polarised, light settings): 4.6 min on 4 vCPUs (Intel Xeon).", "Together these used 16 vCPU-hours."]}}